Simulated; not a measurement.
{"material": "amorphous SiO₂/largely crystalline HfO₂ with an oxide layer of 50% Dy and 50% Li", "family": "dipole layers between amorphous silica and largely crystalline hafnia", "design": {"dopant": "Li", "codopant": "Dy", "share": 50}, "added_cations_1e14_per_cm2": {"Dy": 3.63, "Li": 3.63}, "method": "Learned potentials made this structure. NEP89 quenched the two films, and PET-MAD relaxed them, and then, with every mass set to 25 u, melted the middle of the stack at 5000 K, held it at 3200 K for 4.5 ps, cooled it to 1400 K in 9 ps and then to 100 K, and relaxed it. r²SCAN in our DFT code at 500 eV (PAW, Γ point, dipole correction) then relaxed it for up to 12 steps, towards 0.12 eV/Å. Atoms tagged 0 stayed where the potentials put them, and those tagged 2 moved as one body. The undoped stacks' and crystalline oxides' values were calculated beforehand in our DFT code, with the same PAW files. A threshold shift is the vacuum step of a blank, which is the same stack with a layer of HfO₂, less this stack's. The learned potential is poor for open 4f shells, so it melted Y in place of Dy, and only the DFT relaxation tells the two apart. There Dy is trivalent, with its 4f electrons held in the core, so their levels are left out of the gap.", "check_against_measurements": "This method missed its check: for six elements, differences between mean shifts were 0.32 V off, where 0.25 was allowed and predicting no change gives 0.44. That supports a large change's direction, and not its size. The other quantities are unchecked. Measured with Dy alone, in other stacks: about −0.25 V from a 1 nm cap, of which an unknown share reached the interface (Van Elshocht et al., Journal of Vacuum Science and Technology B 27, 209, 2009). No measured shift was compared for Li.", "limits": "There is no silicon channel, gate metal or fixed charge, and the layer was put at the interface by hand. The potentials have no explicit long-range electrostatics. PET-MAD's energies favour large dipoles more than r²SCAN's do, so it probably exaggerates differences between layers. The slab's free faces can set its gap. The melt's height is fixed by an assumed volume for each oxide, which the added thickness mostly repeats.", "note": "This is one small glass. Its step scatters from glass to glass by 0.6 to 1.2 V, depending on the layer, so only the mean of many is a prediction. A state's shares are as our DFT code divides it among the atoms, and another division would give other shares.", "caution": "Some of these results are doubtful; see the notes after them.", "zero_of_the_shifts": "The blank only adds HfO₂ to HfO₂, which should shift nothing, yet its vacuum step lies 0.26 ± 0.05 V from that of the stack with no layer, for an unknown cause. So the zero of these shifts is unsure by about that much, and those from the blank were mostly more negative than the measured ones.", "threshold_shift_of_all_cells_V": {"mean": -0.614, "standard_error": 0.071, "cells": 128, "mean_from_the_stack_with_no_layer": -0.349}, "r2SCAN": {"vacuum_step_hafnia_less_silica_eV": -1.113, "slab_gap_eV": 4.525, "highest_filled_state_shares": {"Si": 0.0, "O": 0.95, "Hf": 0.04, "Li": 0.0, "Dy": 0.0}, "lowest_empty_state_shares": {"Si": 0.0, "O": 0.39, "Hf": 0.6, "Li": 0.0, "Dy": 0.0}, "threshold_shift_V": -0.43, "largest_force_left_eV_per_angstrom": 0.151, "dopants": {"Dy": {"effective_coordination_number": 5.87, "oxygen_bond_angstrom": 2.317, "share_of_its_oxygens_on_Si": 0.27, "share_of_its_oxygens_on_Hf": 0.82}, "Li": {"effective_coordination_number": 3.32, "oxygen_bond_angstrom": 1.951, "share_of_its_oxygens_on_Si": 0.92, "share_of_its_oxygens_on_Hf": 0.25}}, "Si_O_Si_bridges": 43, "oxygens_on_one_Si": 11, "O_O_bonds": 0}, "structure_from_the_learned_potentials": {"cell_angstrom": [10.5, 10.5, 28.0], "elements": "Si O Si Si Si O O O O Si O O Si O O O O O Si O O Si O O Si Si O Si O Si O O O O Si O O Si O Si O O O Si Si O Si Si Si O Si O O O Si O O O O O O O O Si O O O O O Si O O Hf O Hf O O O O O O Hf O O O Hf Hf O Hf O O Hf Hf Hf O O Hf O Hf O O Hf Hf Hf O Hf O O O Hf O O Hf Hf Hf O O O O O O Hf O O Hf O O O O O O O O O O Hf O O Hf Hf O O O O O O O O Li Li Dy Li Dy Li O O Dy O O Dy", "tags": "0000100111000100000111001101100111011011100001101100001110011011110010002212121222122121222221112111211221222211221221211221112222211111121111111111111111111111", "positions_angstrom": [[8.664, 9.329, 6.13], [10.185, 8.838, 6.069], [7.684, 6.596, 5.983], [7.259, 2.282, 8.409], [8.784, 8.461, 11.072], [2.057, 10.131, 6.051], [5.978, 1.662, 7.615], [1.156, 6.48, 12.301], [3.287, 9.45, 12.266], [2.758, 2.355, 9.003], [9.453, 3.037, 5.136], [3.985, 9.291, 7.526], [4.941, 5.082, 6.156], [10.105, 0.178, 9.384], [10.035, 4.465, 7.385], [1.264, 8.725, 8.115], [8.048, 9.364, 7.65], [1.68, 3.224, 8.182], [7.469, 8.053, 8.45], [2.2, 1.954, 10.496], [3.671, 7.329, 9.586], [2.568, 0.449, 11.428], [6.226, 5.941, 5.64], [8.746, 0.332, 5.52], [5.292, 4.374, 9.069], [4.04, 6.289, 10.829], [8.416, 2.32, 7.294], [8.983, 0.803, 10.474], [4.152, 3.192, 9.313], [5.539, 1.998, 6.07], [4.389, 0.881, 5.799], [8.608, 5.734, 14.314], [10.371, 8.402, 10.558], [7.717, 1.336, 9.611], [3.386, 0.126, 6.841], [0.878, 4.031, 12.378], [0.561, 5.022, 9.858], [2.026, 5.938, 6.004], [8.445, 9.999, 11.334], [4.763, 9.908, 11.653], [6.765, 3.716, 8.965], [6.88, 1.986, 5.147], [7.811, 8.13, 5.382], [4.512, 8.522, 8.828], [0.859, 4.606, 8.299], [9.444, 1.805, 11.586], [1.287, 0.468, 14.252], [1.22, 8.806, 6.493], [1.317, 5.178, 11.331], [2.902, 5.086, 10.92], [9.922, 4.499, 5.756], [8.8, 5.603, 5.361], [1.813, 5.718, 7.605], [5.887, 7.891, 8.309], [8.643, 7.272, 13.952], [1.7, 9.434, 14.767], [5.96, 9.757, 12.685], [4.932, 5.23, 7.76], [3.539, 5.602, 5.538], [1.964, 9.953, 10.273], [1.58, 0.83, 12.673], [0.9, 5.006, 5.24], [4.981, 9.467, 10.104], [0.666, 9.436, 9.491], [7.873, 7.835, 9.949], [8.482, 7.572, 12.359], [4.967, 3.49, 5.846], [1.839, 7.519, 5.751], [4.173, 0.976, 11.494], [8.409, 1.913, 5.723], [7.998, 6.759, 7.598], [3.024, 1.074, 8.084], [6.36, 5.24, 21.338], [7.471, 3.49, 21.047], [4.936, 10.367, 18.727], [10.192, 10.488, 20.85], [6.194, 8.708, 19.238], [7.802, 1.741, 22.861], [1.923, 1.612, 15.172], [4.993, 1.737, 22.813], [10.192, 3.483, 20.846], [3.695, 10.487, 22.436], [0.443, 7.807, 16.916], [2.223, 10.486, 21.044], [7.473, 10.492, 21.048], [10.118, 9.196, 15.668], [1.108, 1.737, 21.327], [8.869, 5.22, 19.027], [1.11, 8.737, 21.329], [2.551, 8.738, 22.859], [2.55, 1.74, 22.853], [8.947, 3.487, 22.434], [1.109, 5.236, 21.328], [9.901, 3.463, 18.606], [8.605, 6.928, 17.186], [8.812, 8.722, 19.084], [6.36, 8.741, 21.336], [4.571, 8.842, 15.043], [10.058, 7.064, 18.689], [8.608, 3.658, 17.008], [4.944, 10.49, 20.853], [4.653, 6.959, 18.717], [2.258, 5.139, 17.328], [8.947, 10.49, 22.436], [7.804, 5.238, 22.864], [1.889, 1.824, 17.177], [10.245, 1.738, 22.806], [4.994, 5.239, 22.812], [2.222, 6.987, 21.046], [6.357, 1.74, 21.337], [10.211, 7.733, 14.196], [3.219, 6.961, 17.235], [3.696, 6.986, 22.438], [3.693, 3.487, 22.436], [9.939, 10.466, 18.736], [10.19, 6.986, 20.846], [4.993, 8.737, 22.809], [0.675, 0.04, 17.072], [2.55, 5.237, 22.858], [10.158, 0.33, 14.373], [5.817, 1.728, 19.07], [8.949, 6.988, 22.437], [7.803, 8.744, 22.863], [8.821, 1.659, 18.65], [4.869, 3.591, 18.698], [3.635, 5.209, 18.949], [4.942, 6.988, 20.853], [10.245, 5.236, 22.803], [4.942, 3.488, 20.854], [2.222, 3.489, 21.041], [10.245, 8.733, 22.805], [6.11, 10.123, 17.032], [0.87, 8.777, 19.232], [8.73, 9.997, 16.919], [3.35, 0.513, 17.715], [6.259, 9.764, 14.668], [0.88, 1.749, 19.097], [7.472, 6.991, 21.053], [7.395, 8.534, 17.624], [7.444, 5.244, 17.575], [3.295, 3.295, 17.415], [6.095, 6.926, 17.282], [6.062, 3.693, 17.123], [0.922, 5.445, 18.91], [7.839, 8.431, 14.844], [0.759, 3.57, 17.08], [3.737, 8.749, 19.022], [7.077, 1.043, 14.861], [0.539, 8.136, 12.403], [3.824, 2.975, 11.294], [3.18, 7.738, 13.962], [0.62, 2.367, 11.731], [7.322, 1.796, 16.912], [8.734, 1.206, 13.35], [6.16, 5.202, 19.218], [4.253, 6.916, 12.269], [2.294, 8.934, 17.448], [2.024, 5.652, 15.32], [5.308, 5.355, 10.345], [0.329, 5.288, 14.128]]}, "structure_after_r2SCAN": {"cell_angstrom": [10.5, 10.5, 28.0], "elements": "Si O Si Si Si O O O O Si O O Si O O O O O Si O O Si O O Si Si O Si O Si O O O O Si O O Si O Si O O O Si Si O Si Si Si O Si O O O Si O O O O O O O O Si O O O O O Si O O Hf O Hf O O O O O O Hf O O O Hf Hf O Hf O O Hf Hf Hf O O Hf O Hf O O Hf Hf Hf O Hf O O O Hf O O Hf Hf Hf O O O O O O Hf O O Hf O O O O O O O O O O Hf O O Hf Hf O O O O O O O O Li Li Dy Li Dy Li O O Dy O O Dy", "tags": "0000100111000100000111001101100111011011100001101100001110011011110010002212121222122121222221112111211221222211221221211221112222211111121111111111111111111111", "positions_angstrom": [[8.664, 9.329, 6.13], [10.185, 8.838, 6.069], [7.684, 6.596, 5.983], [7.259, 2.282, 8.409], [8.892, 8.541, 11.046], [2.057, 10.131, 6.051], [5.978, 1.662, 7.615], [1.016, 6.522, 12.212], [3.519, 9.65, 12.134], [2.82, 2.408, 8.928], [9.453, 3.037, 5.136], [3.985, 9.291, 7.526], [4.941, 5.082, 6.156], [10.168, 0.231, 9.272], [10.035, 4.465, 7.385], [1.264, 8.725, 8.115], [8.048, 9.364, 7.65], [1.68, 3.224, 8.182], [7.469, 8.053, 8.45], [2.265, 2.028, 10.39], [3.67, 7.37, 9.619], [2.744, 0.565, 11.248], [6.226, 5.941, 5.64], [8.746, 0.332, 5.52], [5.333, 4.412, 9.069], [4.087, 6.344, 10.862], [8.416, 2.32, 7.294], [9.088, 0.879, 10.38], [4.185, 3.25, 9.253], [5.539, 1.998, 6.07], [4.389, 0.881, 5.799], [8.816, 6.352, 14.617], [10.447, 8.438, 10.48], [7.731, 1.319, 9.594], [3.386, 0.126, 6.841], [1.002, 4.084, 12.5], [0.596, 4.955, 9.879], [2.026, 5.938, 6.004], [8.67, 10.1, 11.33], [4.96, 10.127, 11.479], [6.794, 3.73, 8.958], [6.88, 1.986, 5.147], [7.811, 8.13, 5.382], [4.512, 8.522, 8.828], [0.859, 4.606, 8.299], [9.611, 1.984, 11.352], [1.757, 0.929, 14.054], [1.22, 8.806, 6.493], [1.318, 5.203, 11.358], [2.931, 5.163, 10.993], [9.922, 4.499, 5.756], [8.8, 5.603, 5.361], [1.813, 5.718, 7.605], [5.887, 7.891, 8.309], [8.926, 7.798, 13.921], [2.183, 9.878, 14.504], [6.189, 10.059, 12.472], [4.932, 5.23, 7.76], [3.539, 5.602, 5.538], [2.022, 9.989, 10.236], [1.817, 1.061, 12.46], [0.9, 5.006, 5.24], [5.086, 9.538, 9.983], [0.714, 9.496, 9.449], [7.907, 7.943, 9.955], [8.559, 7.68, 12.354], [4.967, 3.49, 5.846], [1.839, 7.519, 5.751], [4.34, 1.151, 11.223], [8.409, 1.913, 5.723], [7.998, 6.759, 7.598], [3.024, 1.074, 8.084], [7.266, 6.013, 20.781], [8.377, 4.263, 20.49], [5.737, 11.132, 18.231], [11.098, 11.261, 20.293], [7.025, 9.474, 18.728], [8.708, 2.514, 22.304], [2.627, 2.107, 14.71], [5.899, 2.51, 22.256], [11.098, 4.256, 20.288], [4.601, 11.26, 21.879], [1.49, 8.331, 16.503], [3.129, 11.26, 20.487], [8.379, 11.265, 20.491], [10.77, 9.587, 15.413], [2.014, 2.51, 20.77], [9.732, 6.017, 18.213], [2.015, 9.51, 20.772], [3.457, 9.511, 22.302], [3.456, 2.513, 22.296], [9.853, 4.26, 21.877], [2.015, 6.009, 20.771], [10.756, 4.232, 18.024], [9.592, 7.962, 16.551], [9.676, 9.462, 18.611], [7.266, 9.514, 20.779], [4.887, 9.732, 14.979], [10.946, 7.844, 18.194], [9.562, 4.344, 16.252], [5.85, 11.263, 20.296], [5.552, 7.674, 18.141], [3.082, 5.874, 16.849], [9.853, 11.263, 21.879], [8.71, 6.011, 22.306], [2.724, 2.55, 16.675], [11.151, 2.511, 22.249], [5.9, 6.012, 22.255], [3.128, 7.76, 20.488], [7.263, 2.514, 20.78], [10.506, 8.227, 13.929], [4.161, 7.594, 16.501], [4.602, 7.759, 21.88], [4.599, 4.26, 21.879], [10.77, 11.234, 18.242], [11.096, 7.759, 20.289], [5.899, 9.51, 22.252], [1.51, 0.721, 16.659], [3.456, 6.01, 22.301], [10.655, 0.852, 14.284], [6.699, 2.499, 18.484], [9.855, 7.761, 21.88], [8.709, 9.517, 22.306], [9.679, 2.486, 18.132], [5.788, 4.379, 18.135], [4.503, 5.977, 18.414], [5.848, 7.761, 20.296], [11.151, 6.008, 22.246], [5.848, 4.261, 20.297], [3.128, 4.262, 20.484], [11.151, 9.506, 22.248], [6.876, 10.878, 16.563], [1.746, 9.54, 18.704], [9.49, 10.818, 16.536], [4.173, 1.303, 17.246], [6.638, 10.458, 14.397], [1.743, 2.578, 18.54], [8.378, 7.764, 20.496], [8.206, 9.335, 17.144], [8.336, 5.995, 16.711], [4.138, 4.052, 16.891], [7.001, 7.682, 16.719], [6.976, 4.444, 16.532], [1.782, 6.111, 18.444], [8.162, 9.092, 14.62], [1.589, 4.323, 16.442], [4.603, 9.442, 18.398], [7.602, 1.677, 14.376], [0.97, 8.302, 12.159], [3.805, 3.153, 11.262], [3.713, 8.098, 14.021], [0.783, 2.485, 11.603], [8.178, 2.484, 16.375], [9.158, 1.597, 13.168], [7.051, 5.971, 18.61], [4.388, 7.044, 12.249], [3.221, 9.702, 16.796], [2.555, 6.297, 14.861], [5.328, 5.387, 10.348], [0.676, 5.465, 14.241]]}, "notes_on_the_results": {"known_limit": "Where our DFT code holds a lanthanide's 4f shell in the core, it uses pslibrary's PAW files with an added f projector. That projector was set by agreement with VASP, so a repeat in VASP isn't wholly independent. "}, "run_times": ["melt and quench of 2 cells with the learned potential PET-MAD, 64 runs (160 atoms): 2,082 to 7,195 s each on 4 vCPUs (AMD EPYC, Intel Xeon).", "r²SCAN relaxation in our DFT code, 128 runs (160 atoms): 103 to 866 s each on 16 vCPUs (AMD EPYC, Intel Xeon).", "HSE06 single point in our DFT code, 4 runs (160 atoms): 633 to 886 s each on 16 vCPUs (AMD EPYC, Intel Xeon)."]}